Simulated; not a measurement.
{"formula": "Mg3Rh2Cu", "space_group": "Cmmm", "property": "orbital make-up of the electronic states", "method": {"name": "r²SCAN, with Löwdin's projections of the states", "program": "our DFT code", "known_error": "In our tests on 61 crystals, our DFT code and VASP agreed within 0.05 eV on a centre and 1 point on a share nine times in ten, but another choice of orbitals often changes a share by 10 to 60% of itself, and typically moves a centre by 0.1 eV, or by 0.3 for an early metal's d and 0.7 for a metal's p."}, "notes": ["Our DFT code projects the states on free atoms' orbitals, made orthogonal by Löwdin's method, and our own script averages over energy, so counts and shares are approximate.", "A shell's centre is the mean energy of the middle 80% of its filled states, over all its element's atoms, and its marks are the means around their 10% and 90% points. Its count includes its share of the bonds, so a formally empty shell has one too.", "Energies are from the Fermi level, and states are counted down to −12 eV. A shell may have gaps between its marks, so its centre is a mean and needn't be a level. Weight in a distant band can pull a mark far out, and the centre too.", "Densities of states are of both spins, and are converged to about 5%, except beside narrow peaks and in dips. Those at the Fermi level are averaged over about 0.1 eV, so beside a steep edge they take in its tail."], "caution": "Some of these results are doubtful; see the notes after them.", "values": {"filled_shells": {"Rh 4d": {"electrons_per_atom": 8.9, "centre_eV": -2.04, "lower_mark_eV": -3.6, "upper_mark_eV": -1.0}, "Cu 3d": {"electrons_per_atom": 9.8, "centre_eV": -3.08, "lower_mark_eV": -3.8, "upper_mark_eV": -2.1}}, "states_at_the_fermi_level_per_eV_per_atom": 0.19, "mean_states_per_eV_per_atom_in_ranges_from_the_fermi_level": {"−1.5 to 0 eV": 0.84, "−0.3 to 0 eV": 0.24, "0 to 0.3 eV": 0.19, "0 to 1.5 eV": 0.32}, "shares_at_the_fermi_level_percent": {"Rh 4d": 34, "Cu 3d": 2, "the rest": 64}, "states_at_the_fermi_level_per_eV_per_atom_of_its_element": {"Rh 4d": 0.19, "Cu 3d": 0.022}}, "structure": {"cell": {"a": 4.292, "b": 12.923, "c": 3.197}, "sites": [["Mg", "2a", 0, 0, 0], ["Mg", "4i", 0, 0.3279, 0], ["Rh", "4j", 0, 0.1596, 0.5], ["Cu", "2c", 0.5, 0, 0.5]], "relaxed_in": "r²SCAN", "starting_structure": "a calculated one from the Alexandria database"}, "ground_state": {"method": "r²SCAN", "program": "our DFT code", "energy_above_hull_meV_per_atom": 0, "magnetic_order": "none"}, "notes_on_the_results": {"notes": ["Within 1.5 eV of the Fermi level the density of states, per eV and atom and averaged over about 0.1 eV, is highest (1.95) at the lower end of that range. Within 1.5 eV of the Fermi level it is lowest (0.18) at +0.20 eV.", "The rest of the states lies in shells that aren't named, such as most elements' outer s, or in no orbital, as between the atoms. At the Fermi level it is so large that the named shells are a poor description. Most metals' empty p shells aren't projected on, so their neighbours' counts and shares take in part of that weight."]}, "run_times": {"this_property": ["Our DFT code, r²SCAN single point with density of states (6 atoms, 891 k-points, 5,376-point k-mesh for the density of states): 17 s on 16 vCPUs (AMD EPYC)."]}}